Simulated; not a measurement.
{"formula": "Ba2SrAs4", "space_group": "Fdd2", "property": "electric field gradients and quadrupole couplings", "method": {"name": "r²SCAN+rVV10", "program": "dft", "known_error": "In our tests on 74 crystals, 83 quadrupole couplings of various elements lay typically 10% from the measured ones, and within 25% four times in five, though small ones can be far off."}, "notes": ["The gradients are for atoms at rest. Vzz is the tensor's principal value of largest size. A coupling is the size of eQVzz/h, for the isotope's tabulated quadrupole moment Q (Stone, IAEA, INDC(NDS)-0833, 2021). A site's number counts its element's sites in the structure's order."], "caution": "Some of these results are doubtful; see the notes after them.", "structure": {"cell": {"a": 15.409, "b": 18.753, "c": 6.078}, "sites": [["Ba", "16b", -0.0008, 0.168, 0], ["Sr", "8a", 0, 0, 0.5172], ["As", "16b", 0.0819, 0, 0.0145], ["As", "16b", 0.0943, 0.3287, 0.9967]], "relaxed_in": "r²SCAN+rVV10", "starting_structure": "a calculated one, made by putting other elements into a structure from the Materials Project or the Crystallography Open Database and relaxing it with the learned potential PET-OMat"}, "values": {"sites": {"Ba": {"Vzz_1e21_V_per_m2": -3.88, "asymmetry": 0.91, "isotope": "137Ba", "quadrupole_coupling_size_MHz": 22.1, "highest_NQR_line_MHz": 12.5}, "Sr": {"Vzz_1e21_V_per_m2": 5.75, "asymmetry": 0.52, "isotope": "87Sr", "quadrupole_coupling_size_MHz": 42.4, "highest_NQR_line_MHz": 6.91}, "As1": {"Vzz_1e21_V_per_m2": -27.2, "asymmetry": 0.54, "Vzz_axis": "at 90° to its shortest bond (to As)", "isotope": "75As", "quadrupole_coupling_size_MHz": 205, "highest_NQR_line_MHz": 107}, "As2": {"Vzz_1e21_V_per_m2": 29.6, "asymmetry": 0.11, "Vzz_axis": "towards a neighbouring As", "isotope": "75As", "quadrupole_coupling_size_MHz": 222, "highest_NQR_line_MHz": 111}}}, "ground_state": {"method": "r²SCAN+rVV10", "program": "dft", "energy_above_hull_meV_per_atom": 7, "magnetic_order": "none"}, "notes_on_the_results": {"notes": ["By Löwdin's projections, As1's p orbital along the axis of Vzz holds 1.47 electrons, and the two across it 1.03 each on average; As2's p orbital along the axis of Vzz holds 0.95 electrons, and the two across it 1.43 each on average. These counts move charge from anions to cations, so they compare only between sites with like neighbours, and to about 0.03 electron. In our tests such counts followed large changes of a gradient, but not always those of about 10%.", "Where the asymmetry is near 1, Vzz's sign and axis say little.", "The remaining notes are on the crystal's structure and ground state.", "At its size, the gap in r²SCAN+rVV10 is typically 20 to 40% too narrow, by our tests, and can be under half the real one."]}, "run_times": {"this_property": ["r²SCAN+rVV10 single point with electric field gradients (14 atoms, 96 k-points): 57 s on 4 vCPUs (AMD EPYC).", "r²SCAN+rVV10 single point (14 atoms, 96 k-points): 72 s on 4 vCPUs (AMD EPYC).", "Together these used 8.6 vCPU-minutes."]}}